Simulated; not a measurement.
{"formula": "Ba2CrN3", "space_group": "Cmce", "property": "electric field gradients and quadrupole couplings", "method": {"name": "r²SCAN", "program": "dft", "known_error": "In our tests on 74 crystals, none a known magnet or with a U, 83 quadrupole couplings lay typically 10% from the measured ones, but small ones can be far off, and in four salts with nearly degenerate d orbitals Fe's Mössbauer splittings were mostly 1.6 to 3 times too large."}, "notes": ["The gradients are for atoms at rest. Vzz is the tensor's principal value of largest size. A coupling is the size of eQVzz/h, for the isotope's tabulated quadrupole moment Q (Stone, IAEA, INDC(NDS)-0833, 2021). A site's number counts its element's sites in the structure's order.", "The remaining notes are on the crystal's structure and ground state.", "r²SCAN can give a metal moments that are too large, or that the real one lacks, and can choose the wrong order."], "caution": "Some of these results are doubtful; see the notes after them.", "values": {"sites": {"Ba1": {"Vzz_1e21_V_per_m2": -8.16, "asymmetry": 0.94, "isotope": "137Ba", "quadrupole_coupling_size_MHz": 46.5, "highest_NQR_line_MHz": 26.5}, "Ba2": {"Vzz_1e21_V_per_m2": -8.93, "asymmetry": 0.94, "isotope": "137Ba", "quadrupole_coupling_size_MHz": 50.9, "highest_NQR_line_MHz": 29.0}, "Cr": {"Vzz_1e21_V_per_m2": -2.49, "asymmetry": 0.79, "isotope": "53Cr", "quadrupole_coupling_size_MHz": 9.02, "highest_NQR_line_MHz": 4.95}, "N1": {"Vzz_1e21_V_per_m2": -1.34, "asymmetry": 0.76, "isotope": "14N", "quadrupole_coupling_size_MHz": 0.66, "highest_NQR_line_MHz": 0.62}, "N2": {"Vzz_1e21_V_per_m2": 1.52, "asymmetry": 0.76, "isotope": "14N", "quadrupole_coupling_size_MHz": 0.753, "highest_NQR_line_MHz": 0.709}, "N3": {"Vzz_1e21_V_per_m2": 1.05, "asymmetry": 0.59, "isotope": "14N", "quadrupole_coupling_size_MHz": 0.517, "highest_NQR_line_MHz": 0.464}}}, "structure": {"cell": {"a": 5.799, "b": 11.552, "c": 12.879}, "sites": [["Ba", "8f", 0, 0.0598, 0.1421], ["Ba", "8f", 0, 0.1429, 0.5806], ["Cr", "8f", 0, 0.2413, 0.3321], ["N", "8e", 0.25, 0.2678, 0.25], ["N", "8f", 0, 0.0962, 0.3681], ["N", "8f", 0, 0.1675, 0.9406]], "relaxed_in": "r²SCAN", "starting_structure": "a calculated one from the Materials Project"}, "ground_state": {"method": "r²SCAN", "program": "dft", "energy_above_hull_meV_per_atom": 44, "magnetic_order": "antiferromagnetic"}, "notes_on_the_results": {"notes": ["By Löwdin's projections, N1's p orbital along the axis of Vzz holds 1.36 electrons, and the two across it 1.36 each on average; N2's p orbital along the axis of Vzz holds 1.34 electrons, and the two across it 1.37 each on average; N3's p orbital along the axis of Vzz holds 1.34 electrons, and the two across it 1.36 each on average. These counts move charge from anions to cations, so they compare only between sites with like neighbours, and to about 0.03 electron. In our tests an imbalance of under 0.2 electron followed the gradient poorly.", "At Ba1, Ba2 and Cr, a coarser mesh of k-points may change the gradient by up to a quarter, or by 0.04 × 10²¹ V/m² where it is small.", "The gradients are those of the magnetic state, whose order, uneven filling of the orbitals or slight distortion can give a site a gradient or an asymmetry that the structure's symmetry forbids. Where it makes a site's atoms differ, the largest is given. Vzz runs from −1.34 to −0.80 at N1 and from −8.93 to +8.89 at Ba2. An NQR line leaves out the hyperfine field of that order, which would split it.", "Where the asymmetry is near 1, Vzz's sign and axis say little.", "The remaining notes are on the crystal's structure and ground state.", "The crystal lies 44 meV per atom above another structure of this formula, one built by analogy with a form of Sr₂CrN₃, in space group P-1.", "In its magnetic order, a distortion shifts atoms by up to 0.02 Å, which is averaged out in the structure that is given.", "The ground state's bands, in r²SCAN, touch or overlap only slightly, and that functional can close a real gap."]}, "run_times": {"this_property": ["r²SCAN single point with electric field gradients, 2 runs (48 atoms, spin-polarised): 3.6 min (72 k-points) and 15 min (160 k-points) on 16 vCPUs (AMD EPYC).", "r²SCAN single point (48 atoms, 120 k-points, spin-polarised): 15 min on 16 vCPUs (AMD EPYC).", "Together these used 8.8 vCPU-hours."]}}